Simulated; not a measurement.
{"formula": "HfZr2Co2", "space_group": "P4/mbm", "property": "magnetocrystalline anisotropy and orbital moments", "method": {"name": "r²SCAN with spin–orbit coupling, in the projected form, by second variation, summed by tetrahedra, without the spins' canting", "program": "dft", "known_error": "On 20 ferromagnetic metals in our tests, given their measured structures and orders, it had the measured easy direction for 16 and the anisotropy constant within a factor of two for 10, but another order can reverse its sign. r²SCAN has no unique form for spins that can tilt. On 60 random magnets with small cells, in the DFT code but with smearing, older PAW data and coarser k-meshes, the spin–orbit part in its multicollinear form, which we trust less, differed from the projected form's by a median of 21%, and had the other sign for 6."}, "notes": ["With so heavy an element, second variation can be a third off a self-consistent result.", "The anisotropy is for 0 K, and includes the dipolar energy. We haven't tested the orbital moments against measurements.", "The remaining notes are on the crystal's structure and ground state.", "r²SCAN puts the magnetic metals Cr, Fe and Co too low in energy beside many of their compounds, so one that has been made can seem unstable, most of all where that element is among its competing phases.", "r²SCAN can give a metal moments that are too large, or that the real one lacks, and can choose the wrong order."], "structure": {"cell": {"a": 7.295, "c": 3.291}, "sites": [["Hf", "2a", 0, 0, 0], ["Zr", "4h", 0.1635, 0.6635, 0.5], ["Co", "4g", 0.3686, 0.8686, 0]], "relaxed_in": "r²SCAN", "starting_structure": "a calculated one from the Alexandria database"}, "values": {"anisotropy_constant_MJ_per_m3": 2.12, "anisotropy_energy_meV_per_magnetic_atom": 0.58, "easy_axis": "c", "direction_is_clear_of_the_k_point_error": true, "orbital_moments_μB": {"spins along c": {"Co": 0.063}, "spins along a": {"Co": 0.068}}}, "ground_state": {"method": "r²SCAN", "program": "dft", "energy_above_hull_meV_per_atom": 161, "magnetic_order": "antiferromagnetic"}, "notes_on_the_results": {"notes": ["In the calculated order, spins are parallel out to 3.29 Å, and opposed in all of the Co–Co pairs at 4.04 Å and in none at 4.26 Å. The real crystal's pattern can be another.", "Spin–orbit coupling is added to the collinear state by second variation. In r²SCAN the spin moments within atomic spheres are Co ±1.17 μB.", "The easy axis is c. Spins at right angles to it, along a, cost 0.58 meV per magnetic atom more, so K = 2.12 MJ/m³, to within about 0.10 from the k-points and how they are summed.", "In meV per magnetic atom, the energy along a less that along c is made of +0.54 from spin–orbit coupling in second variation with smearing, +0.04 from removing the smearing and +0.00 from the dipolar fields between the atoms (without a sample's shape). Half the change in each element's spin–orbit energy is Hf +0.43, Zr +0.05, Co +0.05. That splits what two elements cause together equally between them, and would add up to the first part if second order were exact.", "Orbital moments are means over a site's atoms, projected on orthogonalised (Löwdin) atomic orbitals, in second variation, and positive where parallel to the atom's spin.", "The dipolar part is summed over the spin density of the run without spin–orbit coupling. It leaves out each atom's field on itself, taking an atom to be all the points that lie nearest to it.", "In its projected form, r²SCAN sees the spin density only along the direction that is being tested, so a tilt of the spins away from that direction has no exchange field. Symmetry lets the spins cant when they lie along some of these directions. The projected form leaves out the energy of that canting, which can exceed the whole anisotropy, and reverse its sign.", "The finest k-mesh has 2,200 points. The directions' energies are summed on it by tetrahedra, which have no smearing but converge more slowly with the k-mesh. The density, the spin and orbital moments and the elements' shares have a Gaussian smearing of 0.1 eV. The PAW data and the cutoff, of 561 eV, are the defaults of the DFT code."]}, "run_times": {"this_property": ["r²SCAN single point (10 atoms, 275 k-points, spin-polarised): 59 s on 4 vCPUs (Intel Xeon).", "NumPy and SciPy, dipolar sum over the spin density: 8 s on 4 vCPUs (Intel Xeon).", "r²SCAN single point with force-theorem magnetic anisotropy, continued from the converged state (10 atoms, 275 k-points, 2,200-point k-mesh for the non-self-consistent bands, spin-polarised): 11 min on 4 vCPUs (Intel Xeon).", "Together these used 47 vCPU-minutes."]}}